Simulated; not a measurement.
{"formula": "Cs2TaCl6", "space_group": "Fm-3m", "property": "electronic permittivity and Born charges", "method": {"name": "HSE06 perturbation theory, with the ions held, on the structure from r²SCAN+rVV10, in its magnetic order and averaged over that order's domains", "program": "dft", "known_error": "In our tests of HSE06 on 15 magnetic insulators, beside four in which it gave no value or didn't finish, the electronic permittivity was typically 6% from the measured one, and no crystal's mean error was much over 10%, except in two compounds of Eu, whose values were 20 and 51% too high, but no tested crystal had a moment on a 4d or 5d metal."}, "notes": ["The indices and the reflectance, at normal incidence, hold well below the gap and above the vibrations, and the polarisability is by Clausius and Mossotti's relation.", "Tensors have x along a and y in the plane of a and b, and a Born tensor is that of the atom at its site's listed position, with a row for each direction of the field.", "The structure's stability wasn't tested in HSE06.", "The values leave out spin–orbit coupling.", "The remaining notes are on the crystal's structure and ground state.", "Without a U, the gap in r²SCAN+rVV10 of a compound with moments on an open d shell can be several times too narrow.", "The magnetic orders were compared without spin–orbit coupling, which is strong on Ta, and can change which is lowest.", "r²SCAN+rVV10 can choose the wrong magnetic order, or give one to a crystal that really has none."], "caution": "Some of these results are doubtful; see the notes after them.", "structure": {"cell": {"a": 10.217}, "sites": [["Cs", "8c", 0.25, 0.25, 0.25], ["Ta", "4a", 0, 0, 0], ["Cl", "24e", 0.2365, 0, 0]], "relaxed_in": "r²SCAN+rVV10", "starting_structure": "a measured one from the Crystallography Open Database"}, "values": {"electronic_permittivity": 3.01, "refractive_index": 1.73, "principal_refractive_indices": [1.735, 1.735, 1.735], "birefringence": 0.0, "reflectance_below_the_gap": 0.072, "electronic_polarisability_Å3_per_formula_unit": 25.5, "electronic_permittivity_tensor": [[3.01, 0, 0], [0, 3.01, 0], [0, 0, 3.01]], "born_charges_e": [{"site": "Cs", "mean": 1.34}, {"site": "Ta", "mean": 3.86}, {"site": "Cl", "mean": -1.09, "tensor": [[-1.81, 0, 0], [0, -0.73, 0], [0, 0, -0.73]]}]}, "ground_state": {"method": "r²SCAN+rVV10", "program": "dft", "energy_above_hull_meV_per_atom": 0, "magnetic_order": "ferromagnetic"}, "notes_on_the_results": {"notes": ["Where the gap without exact exchange is narrow or closed, as it is here, HSE06's electronic permittivity can be far off.", "The remaining notes are on the crystal's structure and ground state.", "A distortion to a lower symmetry strains the crystal by up to 0.8% and shifts atoms by up to 0.03 Å, which is averaged out in the structure that is given."]}, "run_times": {"this_property": ["HSE06 single point (9 atoms, 3×3×3 k-mesh, spin-polarised): 24 s on 16 vCPUs (AMD EPYC).", "HSE06 DFPT permittivity and Born charges with their ground state (9 atoms, 3×3×3 k-mesh, further k-points of its own for the field's response, spin-polarised): 83 s on 32 vCPUs (AMD EPYC).", "Together these used 51 vCPU-minutes."]}}